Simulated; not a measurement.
{"material": "amorphous SiO₂/largely crystalline HfO₂ with an oxide layer of 50% B and 50% Lu", "family": "dipole layers between amorphous silica and largely crystalline hafnia", "design": {"dopant": "B", "codopant": "Lu", "share": 50}, "added_cations_1e14_per_cm2": {"B": 3.63, "Lu": 3.63}, "method": "Learned potentials made this structure. NEP89 quenched the two films, and PET-MAD relaxed them, and then, with every mass set to 25 u, melted the middle of the stack at 5000 K, held it at 3200 K for 4.5 ps, cooled it to 1400 K in 9 ps and then to 100 K, and relaxed it. r²SCAN at 500 eV (PAW, Γ point, dipole correction) then relaxed it for up to 12 steps, towards 0.12 eV/Å. Atoms tagged 0 stayed where the potentials put them, and those tagged 2 moved as one body. The undoped stacks' and crystalline oxides' values were calculated beforehand in the DFT code, with the same PAW files. A threshold shift is the vacuum step of a blank, which is the same stack with a layer of HfO₂, less this stack's.", "check_against_measurements": "This method missed its check: for six elements, differences between mean shifts were 0.32 V off, where 0.25 was allowed and predicting no change gives 0.44. That supports a large change's direction, and not its size. The other quantities are unchecked. No measured shift was compared for B. No measured shift was compared for Lu.", "limits": "There is no silicon channel, gate metal or fixed charge, and the layer was put at the interface by hand. The potentials have no explicit long-range electrostatics. PET-MAD's energies favour large dipoles more than r²SCAN's do, so it probably exaggerates differences between layers. The slab's free faces can set its gap. The melt's height is fixed by an assumed volume for each oxide, which the added thickness mostly repeats.", "note": "This is one small glass. Its step scatters from glass to glass by 0.6 to 1.2 V, depending on the layer, so only the mean of many is a prediction. A state's shares are as the DFT code divides it among the atoms, and another division would give other shares.", "zero_of_the_shifts": "The blank only adds HfO₂ to HfO₂, which should shift nothing, yet its vacuum step lies 0.26 ± 0.05 V from that of the stack with no layer, for an unknown cause. So the zero of these shifts is unsure by about that much, and those from the blank were mostly more negative than the measured ones. This layer's mean shift is negative from the blank and positive from the stack with no layer, so the calculation doesn't show which way it moves a threshold.", "threshold_shift_of_all_cells_V": {"mean": -0.141, "standard_error": 0.079, "cells": 125, "mean_from_the_stack_with_no_layer": 0.133}, "r2SCAN": {"vacuum_step_hafnia_less_silica_eV": -1.304, "slab_gap_eV": 4.133, "highest_filled_state_shares": {"O": 0.89, "Si": 0.01, "Hf": 0.0, "Lu": 0.08, "B": 0.02}, "lowest_empty_state_shares": {"O": 0.4, "Si": 0.0, "Hf": 0.6, "Lu": 0.0, "B": 0.0}, "threshold_shift_V": -0.245, "largest_force_left_eV_per_angstrom": 0.147, "dopants": {"B": {"effective_coordination_number": 2.87, "oxygen_bond_angstrom": 1.366, "share_of_its_oxygens_on_Si": 0.25, "share_of_its_oxygens_on_Hf": 0.58}, "Lu": {"effective_coordination_number": 5.21, "oxygen_bond_angstrom": 2.224, "share_of_its_oxygens_on_Si": 0.55, "share_of_its_oxygens_on_Hf": 0.5}}, "Si_O_Si_bridges": 42, "oxygens_on_one_Si": 12, "O_O_bonds": 0}, "structure_from_the_learned_potentials": {"cell_angstrom": [10.5, 10.5, 29.0], "elements": "O O Si O O O O O O O Si O O O Si Si O O Si Si O O Si Si O O Si O Si Si O Si Si Si Si Si O Si Si O Si O Si O O O O O Si O O O O O O Si O O O O O O O Si O O Si O O O O O Hf O O Hf O O O O O Hf Hf Hf O Hf O O O O Hf O O O Hf O O Hf Hf O O O O O O O Hf O O O Hf Hf Hf O O O O O O O O Hf O O O Hf Hf Hf O Hf O Hf O O Hf O O O O Hf Hf Hf O O O Lu O B O B Lu O O O B Lu O B O O O O Lu O", "tags": "01011101001011010000100101111100011100000000010100001111011111011111100021121221221111222221221111221121121221112112212122112112122221121122122111111111111111111111", "positions_angstrom": [[8.918, 8.432, 8.453], [2.883, 10.18, 14.565], [9.775, 1.052, 7.22], [7.028, 9.825, 10.116], [9.398, 9.729, 10.776], [3.712, 9.867, 9.861], [4.837, 8.443, 8.051], [0.686, 6.585, 14.43], [6.283, 1.078, 8.667], [0.777, 1.049, 6.632], [7.321, 7.584, 12.45], [5.702, 6.305, 5.623], [0.002, 1.595, 11.339], [5.144, 6.71, 10.069], [7.134, 6.383, 6.495], [1.403, 0.126, 14.989], [3.78, 4.45, 5.368], [2.109, 9.531, 5.508], [1.842, 8.138, 6.349], [5.511, 2.351, 8.022], [8.421, 7.14, 13.583], [2.535, 3.349, 7.322], [4.111, 5.93, 6.019], [7.938, 3.692, 10.484], [6.579, 3.515, 7.799], [0.541, 9.213, 15.184], [10.381, 0.416, 10.297], [4.077, 5.349, 11.803], [0.364, 7.67, 15.626], [8.336, 8.87, 9.946], [4.159, 5.885, 7.643], [8.142, 3.76, 7.521], [2.794, 3.078, 8.891], [4.346, 1.574, 12.265], [2.869, 4.298, 11.664], [1.01, 5.018, 14.171], [8.94, 2.442, 6.92], [2.239, 0.499, 6.206], [9.228, 8.556, 6.863], [8.087, 7.658, 6.093], [5.133, 6.892, 8.486], [8.111, 5.044, 6.496], [3.501, 2.99, 6.057], [4.367, 2.756, 9.09], [4.866, 2.257, 6.547], [7.791, 2.044, 10.51], [2.849, 6.98, 5.7], [6.417, 4.372, 10.549], [3.508, 9.333, 8.381], [3.264, 0.193, 7.487], [6.653, 6.576, 8.038], [2.259, 8.384, 7.918], [7.921, 7.643, 10.941], [1.684, 4.731, 12.709], [5.235, 1.35, 13.63], [2.584, 0.376, 10.453], [0.204, 7.961, 6.406], [2.414, 4.184, 10.074], [5.439, 1.256, 11.138], [6.445, 6.163, 12.4], [6.501, 8.68, 13.306], [3.6, 2.979, 12.23], [8.663, 4.085, 9.032], [6.681, 0.894, 10.201], [1.247, 10.029, 10.292], [8.673, 4.047, 11.885], [5.53, 5.581, 11.165], [2.215, 1.698, 9.553], [10.108, 4.123, 14.324], [9.102, 10.183, 6.611], [2.8, 1.732, 5.275], [9.939, 0.973, 8.84], [10.328, 7.927, 23.298], [1.577, 0.994, 16.396], [8.534, 5.236, 19.935], [6.827, 2.679, 23.301], [1.565, 4.825, 20.054], [1.58, 3.972, 23.673], [3.327, 1.204, 21.911], [5.35, 7.826, 19.652], [10.326, 9.178, 21.715], [3.327, 2.677, 23.299], [4.957, 1.193, 18.586], [10.318, 9.051, 19.648], [8.58, 10.263, 20.085], [8.386, 6.192, 17.894], [8.578, 1.533, 23.725], [3.327, 6.454, 21.913], [6.828, 6.454, 21.913], [8.576, 9.222, 23.673], [8.578, 5.341, 22.2], [6.703, 2.256, 18.225], [10.328, 6.456, 21.909], [1.576, 1.531, 23.723], [1.68, 0.779, 18.364], [3.411, 10.112, 18.203], [3.511, 7.287, 17.979], [10.219, 4.042, 19.513], [3.328, 7.928, 23.3], [5.077, 1.531, 23.724], [1.53, 10.287, 20.14], [5.353, 0.494, 16.543], [10.327, 1.205, 21.912], [1.907, 4.421, 15.458], [6.988, 7.763, 17.565], [5.078, 6.781, 23.725], [5.288, 6.502, 16.99], [6.826, 9.177, 21.716], [10.326, 3.928, 21.718], [7.088, 10.327, 17.997], [7.023, 8.847, 19.464], [8.648, 1.315, 18.325], [6.829, 7.926, 23.3], [4.107, 5.421, 15.773], [9.357, 7.473, 16.252], [5.073, 3.972, 23.673], [8.574, 3.974, 23.675], [9.87, 4.825, 17.655], [6.828, 1.204, 21.913], [8.625, 2.727, 19.755], [8.58, 6.781, 23.725], [5.077, 0.091, 22.2], [8.816, 7.741, 19.284], [3.122, 2.134, 18.678], [3.327, 3.928, 21.715], [3.419, 4.003, 19.572], [6.738, 3.796, 19.587], [1.576, 0.092, 22.198], [4.991, 5.131, 20.078], [5.077, 5.342, 22.201], [5.077, 9.222, 23.673], [8.576, 0.093, 22.2], [6.827, 3.926, 21.717], [3.007, 4.501, 17.618], [3.635, 8.76, 19.63], [1.575, 9.222, 23.671], [8.943, 1.96, 16.538], [6.626, 5.181, 18.066], [3.328, 9.176, 21.716], [10.328, 2.678, 23.301], [7.455, 7.948, 15.283], [1.576, 5.342, 22.201], [1.576, 6.781, 23.725], [5.184, 10.327, 20.046], [10.275, 10.312, 18.147], [7.902, 4.943, 13.873], [7.178, 5.964, 15.728], [6.589, 10.441, 16.688], [7.234, 9.94, 15.629], [6.621, 1.985, 13.659], [4.914, 9.864, 14.667], [7.651, 1.214, 13.326], [3.108, 0.571, 11.974], [1.45, 7.241, 16.763], [2.146, 7.43, 17.894], [0.243, 2.821, 16.204], [6.669, 3.29, 13.964], [3.038, 4.796, 16.296], [5.051, 2.678, 19.979], [1.586, 7.925, 19.066], [0.378, 2.405, 18.465], [5.36, 7.95, 15.614], [9.502, 2.157, 12.985], [0.48, 1.281, 14.282]]}, "structure_after_r2SCAN": {"cell_angstrom": [10.5, 10.5, 29.0], "elements": "O O Si O O O O O O O Si O O O Si Si O O Si Si O O Si Si O O Si O Si Si O Si Si Si Si Si O Si Si O Si O Si O O O O O Si O O O O O O Si O O O O O O O Si O O Si O O O O O Hf O O Hf O O O O O Hf Hf Hf O Hf O O O O Hf O O O Hf O O Hf Hf O O O O O O O Hf O O O Hf Hf Hf O O O O O O O O Hf O O O Hf Hf Hf O Hf O Hf O O Hf O O O O Hf Hf Hf O O O Lu O B O B Lu O O O B Lu O B O O O O Lu O", "tags": "01011101001011010000100101111100011100000000010100001111011111011111100021121221221111222221221111221121121221112112212122112112122221121122122111111111111111111111", "positions_angstrom": [[8.918, 8.432, 8.453], [2.858, 10.009, 14.4], [9.775, 1.052, 7.22], [7.022, 9.806, 10.107], [9.394, 9.696, 10.77], [3.703, 9.863, 9.861], [4.837, 8.443, 8.051], [0.653, 6.501, 14.24], [6.283, 1.078, 8.667], [0.777, 1.049, 6.632], [7.315, 7.487, 12.393], [5.702, 6.305, 5.623], [-0.022, 1.574, 11.328], [5.154, 6.684, 10.067], [7.134, 6.383, 6.495], [1.39, 0.004, 14.814], [3.78, 4.45, 5.368], [2.109, 9.531, 5.508], [1.842, 8.138, 6.349], [5.511, 2.351, 8.022], [8.435, 7.068, 13.504], [2.535, 3.349, 7.322], [4.111, 5.93, 6.019], [7.94, 3.661, 10.459], [6.579, 3.515, 7.799], [0.492, 9.116, 14.992], [10.367, 0.392, 10.29], [4.083, 5.315, 11.785], [0.359, 7.575, 15.442], [8.325, 8.851, 9.938], [4.159, 5.885, 7.643], [8.142, 3.76, 7.521], [2.794, 3.078, 8.891], [4.35, 1.539, 12.256], [2.88, 4.262, 11.619], [1.003, 4.935, 14.043], [8.94, 2.442, 6.92], [2.239, 0.499, 6.206], [9.228, 8.556, 6.863], [8.087, 7.658, 6.093], [5.133, 6.892, 8.486], [8.111, 5.044, 6.496], [3.501, 2.99, 6.057], [4.367, 2.756, 9.09], [4.866, 2.257, 6.547], [7.796, 2.017, 10.5], [2.849, 6.98, 5.7], [6.402, 4.306, 10.508], [3.508, 9.333, 8.381], [3.264, 0.193, 7.487], [6.653, 6.576, 8.038], [2.259, 8.384, 7.918], [7.904, 7.594, 10.888], [1.644, 4.669, 12.583], [5.255, 1.266, 13.605], [2.57, 0.373, 10.443], [0.204, 7.961, 6.406], [2.423, 4.193, 10.039], [5.421, 1.249, 11.109], [6.477, 6.046, 12.359], [6.42, 8.522, 13.238], [3.63, 2.961, 12.211], [8.663, 4.085, 9.032], [6.677, 0.874, 10.199], [1.238, 10.019, 10.279], [8.704, 4.016, 11.832], [5.531, 5.52, 11.128], [2.214, 1.7, 9.554], [10.124, 4.03, 14.258], [9.102, 10.183, 6.611], [2.8, 1.732, 5.275], [9.939, 0.973, 8.84], [10.326, 7.604, 23.115], [1.604, 0.833, 16.24], [8.558, 4.957, 19.779], [6.826, 2.356, 23.117], [1.574, 4.562, 19.91], [1.579, 3.649, 23.489], [3.326, 0.88, 21.728], [5.328, 7.564, 19.152], [10.324, 8.855, 21.531], [3.326, 2.354, 23.115], [4.982, 0.924, 18.434], [10.286, 8.804, 19.469], [8.565, 10.008, 19.909], [8.443, 5.959, 17.68], [8.576, 1.21, 23.542], [3.326, 6.131, 21.73], [6.827, 6.13, 21.729], [8.574, 8.899, 23.489], [8.576, 5.018, 22.017], [6.704, 2.052, 18.002], [10.327, 6.133, 21.726], [1.575, 1.208, 23.54], [1.667, 0.524, 18.182], [3.381, 9.813, 17.998], [3.373, 6.943, 17.943], [10.236, 3.795, 19.354], [3.326, 7.604, 23.117], [5.076, 1.208, 23.541], [1.561, 9.966, 19.946], [5.322, 0.29, 16.385], [10.325, 0.882, 21.729], [1.97, 4.35, 15.254], [7.113, 7.599, 17.4], [5.076, 6.458, 23.541], [5.284, 6.442, 17.11], [6.825, 8.854, 21.533], [10.325, 3.605, 21.535], [7.029, 10.138, 17.867], [7.04, 8.609, 19.272], [8.663, 1.099, 18.105], [6.827, 7.603, 23.116], [4.172, 5.249, 15.911], [9.404, 7.354, 16.145], [5.072, 3.649, 23.49], [8.572, 3.65, 23.491], [9.944, 4.595, 17.484], [6.826, 0.881, 21.73], [8.629, 2.473, 19.549], [8.578, 6.458, 23.542], [5.076, -0.232, 22.016], [8.812, 7.478, 19.153], [3.136, 1.82, 18.577], [3.326, 3.604, 21.532], [3.4, 3.704, 19.396], [6.758, 3.552, 19.384], [1.575, -0.231, 22.014], [4.959, 4.861, 19.867], [5.076, 5.019, 22.017], [5.075, 8.898, 23.49], [8.574, -0.23, 22.016], [6.826, 3.603, 21.534], [2.788, 4.127, 17.458], [3.561, 8.502, 19.425], [1.574, 8.899, 23.488], [9.04, 1.836, 16.384], [6.663, 5.022, 17.954], [3.326, 8.853, 21.532], [10.326, 2.354, 23.117], [7.456, 7.795, 15.225], [1.575, 5.019, 22.017], [1.575, 6.458, 23.542], [5.156, 10.0, 19.873], [10.261, 10.081, 17.968], [7.976, 4.83, 13.807], [7.343, 5.789, 15.667], [6.563, 10.26, 16.543], [7.277, 9.799, 15.518], [6.695, 1.717, 13.556], [4.885, 9.645, 14.512], [7.614, 0.861, 13.122], [3.092, 0.566, 11.962], [1.501, 7.141, 16.515], [2.041, 7.166, 17.733], [0.354, 2.747, 16.115], [6.99, 2.999, 13.893], [3.032, 4.608, 16.218], [5.087, 2.41, 19.8], [1.431, 7.625, 18.882], [0.414, 2.156, 18.357], [5.36, 7.808, 15.623], [9.398, 2.037, 12.963], [0.504, 1.194, 14.14]]}, "run_times": ["melt and quench of 2 cells with the learned potential PET-MAD, 64 runs (164 atoms): 3,859 to 5,714 s each on 4 vCPUs (AMD EPYC, Intel Xeon).", "r²SCAN relaxation, 127 runs (164 atoms): 118 to 786 s each on 16 vCPUs (AMD EPYC, Intel Xeon).", "HSE06 single point, 4 runs (164 atoms): 453 to 815 s each on 16 vCPUs (AMD EPYC, Intel Xeon)."]}